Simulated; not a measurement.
{"formula": "BiPO4", "space_group": "P3_121", "property": "orbital make-up of the electronic states", "method": {"name": "r²SCAN, with Löwdin's projections of the states", "program": "our DFT code", "known_error": "In our tests on 61 crystals, our DFT code and VASP agreed within 0.05 eV on a centre and 1 point on a share nine times in ten, but another choice of orbitals often changes a share by 10 to 60% of itself, and typically moves a centre by 0.1 eV, or by 0.3 for an early metal's d and 0.7 for a metal's p."}, "notes": ["Our DFT code projects the states on free atoms' orbitals, made orthogonal by Löwdin's method, and our own script averages over energy, so counts and shares are approximate.", "A shell's centre is the mean energy of the middle 80% of its filled states, over all its element's atoms, and its marks are the means around their 10% and 90% points. Its count includes its share of the bonds, so a formally empty shell has one too.", "What a shell has below the lowest energy that is counted, as in the 2s bands of N, O and F, is left out, so its count can be short.", "Energies are from the valence-band top, and states are counted down to −12 eV, or −17 for Bi 6s. A shell may have gaps between its marks, so its centre is a mean and needn't be a level. Weight in a distant band can pull a mark far out, and the centre too.", "The shares of the highest filled and the lowest empty state are means over any states that are degenerate with them. Those within 0.3 eV can differ, since a flatter band nearby can outweigh that state.", "The rest of the states lies in shells that aren't named, such as most elements' outer s, or in no orbital, as between the atoms.", "These states are calculated without spin–orbit coupling, which would split Bi 6p.", "The remaining notes are on the crystal's structure and ground state.", "A real form can lie above another if it is made at high pressure or temperature. DFT can also misrank two forms, as r²SCAN puts rutile above anatase, and hcp Co above bcc.", "With spin–orbit coupling a gap in r²SCAN is usually too narrow, so it needn't be nearer the real one than the gap without."], "caution": "The crystal's structure or ground state is in some doubt; see the notes after the results.", "structure": {"cell": {"a": 7.004, "c": 6.473}, "sites": [["Bi", "3a", 0.4847, 0, "1/3"], ["P", "3b", 0.4388, 0, "5/6"], ["O", "6c", 0.1231, 0.6237, 0.3268], ["O", "6c", 0.158, 0.3931, 0.0382]], "relaxed_in": "r²SCAN", "starting_structure": "a calculated one from the Materials Project"}, "values": {"filled_shells": {"Bi 6s": {"electrons_per_atom": 1.9, "centre_eV": -7.59, "lower_mark_eV": -10.1, "upper_mark_eV": -0.8}, "Bi 6p": {"electrons_per_atom": 1.2, "centre_eV": -4.16, "lower_mark_eV": -6.8, "upper_mark_eV": -1.3}, "P 3p": {"electrons_per_atom": 1.0, "centre_eV": -4.84, "lower_mark_eV": -6.2, "upper_mark_eV": -2.7}, "O 2p": {"electrons_per_atom": 5.0, "centre_eV": -2.65, "lower_mark_eV": -6.4, "upper_mark_eV": -0.5}}, "shares_within_0.3_eV_of_the_valence_band_top_percent": {"O 2p": 85, "Bi 6s": 10, "Bi 6p": 2, "the rest": 2}, "shares_within_0.3_eV_of_the_conduction_band_bottom_percent": {"Bi 6p": 74, "O 2p": 10, "P 3p": 1, "the rest": 15}, "shares_of_the_highest_filled_state_percent": {"O 2p": 83, "Bi 6s": 12, "Bi 6p": 3, "the rest": 2}, "shares_of_the_lowest_empty_state_percent": {"Bi 6p": 73, "O 2p": 9, "P 3p": 1, "the rest": 17}}, "ground_state": {"method": "r²SCAN", "program": "our DFT code", "energy_above_hull_meV_per_atom": 10, "magnetic_order": "none"}, "notes_on_the_results": {"notes": ["The remaining notes are on the crystal's structure and ground state.", "The crystal lies 10 meV per atom above another structure of this formula, one from the Materials Project in space group P2_1/c.", "Without spin–orbit coupling, a wide gap in r²SCAN of an oxide of Bi is typically within about 10% of the measured edge of absorption."]}, "run_times": {"this_property": ["Our DFT code, r²SCAN single point with density of states (18 atoms, 4×4×4 k-mesh, 9×9×9 k-mesh for the density of states): 25 s on 16 vCPUs (AMD EPYC)."]}}